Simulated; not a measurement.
{"formula": "LaIr3Sn2", "space_group": "P6/mmm", "property": "Mössbauer parameters", "of": {"nucleus": "119Sn"}, "method": {"name": "r²SCAN", "program": "dft", "known_error": "In our tests its isomer shifts missed 27 measured ones by 0.12 mm/s on average, and its splittings were typically a quarter off, and too large for tin(II)."}, "notes": ["The parameters are for atoms at rest. Velocities are for the γ ray of 23.87 keV. The splitting has the sign of eQVzz, for the excited level's tabulated quadrupole moment Q of −132 mb (Stone, IAEA, INDC(NDS)-0833, 2021).", "The isomer shift is against CaSnO₃ or SnO₂, from the density at the nucleus by a straight line that is fitted to the measured shifts of 27 sites. How well it ranks similar crystals hasn't been tested.", "Spin–orbit coupling is left out, which can move the gradients at and beside Ir and Sn. In our tests it moved some heavy elements' by next to nothing, and Bi's in Bi₂Se₃ by over half."], "values": {"sites": {"Sn": {"isomer_shift_mm_per_s": 1.39, "quadrupole_splitting_mm_per_s": 1.08, "Vzz_1e21_V_per_m2": -13.0, "asymmetry": 0, "Vzz_axis": "along c"}}}, "structure": {"cell": {"a": 5.83, "c": 4.112}, "sites": [["La", "1a", 0, 0, 0], ["Ir", "3g", 0.5, 0, 0.5], ["Sn", "2c", "1/3", "2/3", 0]], "relaxed_in": "r²SCAN", "starting_structure": "a calculated one from the Alexandria database"}, "ground_state": {"method": "r²SCAN", "program": "dft", "energy_above_hull_meV_per_atom": 75, "magnetic_order": "none"}, "notes_on_the_results": {"notes": ["By Löwdin's projections, Sn's valence shell holds 1.29 s and 2.81 p electrons, of which the p orbital along the axis of Vzz holds 1.00 electrons, and the two across it 0.91 each on average. These counts move charge from anions to cations, so they compare only between sites with like neighbours, and to about 0.03 electron. In our tests an imbalance of under 0.2 electron followed the gradient poorly. In a few test crystals an s electron was worth about +3.6 mm/s of shift, and a p electron −0.4."]}, "run_times": {"this_property": ["r²SCAN single point with electric field gradients, 2 runs (6 atoms): 27 s (1,936 k-points) and 28 s (3,920 k-points) on 4 vCPUs.", "r²SCAN single point (6 atoms, 972 k-points): 13 s on 4 vCPUs (AMD EPYC).", "Together these used 4.5 vCPU-minutes."]}}